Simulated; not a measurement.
{"fragment": "CH3CN", "formula": "C2H3N", "face": "CoSi(100)", "about": "Part of a network of reactions for the thermal atomic layer deposition of CoSi on itself. The slab was cut from the crystal at rev-vdW-DF2's lattice (a = 4.419 Å), and is 7.5 Å thick, with its lowest 50% of atoms held and Co and Si outermost. In rev-vdW-DF2 it had the lowest surface energy, by only 1 to 3%, of 29 endings of 6 low-index faces that aren't polar, each in its smallest cell, at chemical potentials midway between those of the film's equilibria with its two neighbouring solids. In rev-vdW-DF2's tests of this slab with Cl, CO and an adatom, a finer k-mesh than the energies' moved an energy of adsorption by up to 0.008 eV (0.5%), a wider cell (where the site was the same) by 0.005 eV (0.3%), and more held layers by 0.01 eV (0.7%), where the percentages are of those energies' mean size. The clean slab has no moment in rev-vdW-DF2, but r²SCAN+rVV10 has a magnetic state that is 20 meV an atom lower, which isn't used.", "method": "Plane-wave PAW DFT. rev-vdW-DF2 made the structures and vibrations, from starts that learned potentials proposed, and r²SCAN+rVV10, optB88-vdW and RPBE are single points on those structures. optB88-vdW is close kin to rev-vdW-DF2, so their agreement shows little, and RPBE has no dispersion, so it binds large fragments too weakly. A star marks what is adsorbed. Each fragment is alone in its cell on a clean face, where a film that grows is crowded and rough. Energies are electronic, with no zero-point energy unless they say so. The slab is Co48Si48, with its lowest 48 atoms held, in a cell of 1.17 nm² by 25 Å, with a dipole correction. Its k-mesh is 2×2 shifted for structures and 3×3 for energies, which are extrapolated from a Gaussian smearing of 0.2 eV. Each energy had a search for lower electronic states. rev-vdW-DF2's also tested for a magnet, and the other methods have spin only where it found one. Free molecules and solids were relaxed in rev-vdW-DF2 too, in cells and meshes of their own, and each method has one cutoff for them and the slab. Atoms count as bonded within 1.22 times the sum of their covalent radii plus 0.1 Å, and hollows of different stacking aren't told apart. Wavenumbers are with the slab held still, so by the reduced mass the stretch of a bond to one of its atoms is too low, by up to about half where that atom is much the lighter.", "search": "The learned potential PET-MAD relaxed 112 starts, which were made by docking it at random sites. It then tried 64 changes to the lowest. Another learned potential relaxed 144 more starts. DFT relaxed 5 of the proposed structures.", "known_errors": ["Against 9 binding energies of H, O and small molecules on Ru, Rh and Ir, derived from measurements, the mean absolute error was 0.33 eV (29% of the mean size) in rev-vdW-DF2, 0.49 (43%) in r²SCAN+rVV10, 0.33 (29%) in optB88-vdW and 0.29 (25%) in RPBE. In rev-vdW-DF2, all of them were too strong. RPBE's error is mostly that of NH₃ and two alkanes, which it binds too weakly or not at all. In rev-vdW-DF2, 7 differences between them of over 0.2 eV (0.61 on average) were 25% off, and 100% had the right sign. So rev-vdW-DF2 missed our pass mark (0.2 eV and 25%, with differences under 50% off and 85% right in sign). Trends between faces are barely tested. No measured case had a halogen, a precursor or a large ligand, or was on Mo or a compound.", "A random 75 early fragments were searched again, about three times as hard and from another seed. In rev-vdW-DF2 that found a state over 0.1 eV lower (3% of a mean formation energy) in 6 of them, by at most 0.8 eV. The larger ones among them had had about 50 to 65 starts on PET-MAD, where later ones have 112."], "adsorption_energy_eV": {"reaction": "CH3CN(g) → CH3CN*", "rev-vdW-DF2": -1.31, "r²SCAN+rVV10": -1.52, "optB88-vdW": -1.27, "RPBE": -0.58, "range": "0.94 eV, 80% of their mean size (0.25 eV without RPBE)", "signs": "agree"}, "formation_energy_eV": {"reaction": "2 CH4(g) + NH3(g) → CH3CN* + 4 H2(g)", "rev-vdW-DF2": 2.09, "r²SCAN+rVV10": 2.31, "optB88-vdW": 2.03, "RPBE": 2.91, "range": "0.88 eV, 38% of their mean size (0.28 eV without RPBE)", "signs": "agree"}, "desorption": {"about": "Whole, by detailed balance with an ideal gas, assuming that every collision sticks with no barrier, on 15 sites a nm². It may react sooner. The adsorbate's atoms vibrate harmonically on a rigid slab, with imaginary modes and those under 50 cm⁻¹ raised to that, which understates the entropy of what is loosely bound.", "°C": [200, 300, 400], "rev-vdW-DF2_zero_point_change_on_adsorbing_eV": 0.04, "free_energy_of_adsorption_at_10_Pa_eV": {"rev-vdW-DF2": [-0.09, 0.16, 0.4], "r²SCAN+rVV10": [-0.3, -0.05, 0.19], "optB88-vdW": [-0.04, 0.2, 0.45], "RPBE": [0.64, 0.89, 1.13]}, "log10_rate_constant_per_s": {"rev-vdW-DF2": [3.2, 5.5, 7.0], "r²SCAN+rVV10": [0.9, 3.6, 5.5], "optB88-vdW": [3.7, 5.9, 7.4], "RPBE": [11.0, 11.9, 12.5], "range": [10.1, 8.3, 7.0], "range_without_RPBE": [2.8, 2.3, 1.9]}}, "in_rev-vdW-DF2": {"bonded": "C to 1 Co; N to 1 Co and 1 Si", "bonds_to_the_slab_Å": {"C5–Co(s)": [1.88], "N6–Si(s)": [1.85], "N6–Co(s)": [2.05]}, "own_bonds_Å": {"C1–H2": 1.1, "C1–H3": 1.1, "C1–H4": 1.1, "C1–C5": 1.47, "C5–N6": 1.25}, "bader_charge_e": -0.68, "bader_charges_e": {"C1": 0.05, "H2": 0.06, "H3": 0.05, "H4": 0.04, "C5": 0.59, "N6": -1.47}, "work_function_eV": {"clean": 4.79, "with_it": 4.19}, "d_band_centre_of_the_bonded_atoms_when_clean_eV": -1.05, "largest_move_of_a_slab_atom_Å": 0.12, "wavenumbers_cm-1": "50 106 126 208 284 356 362 519 931 988 1036 1338 1403 1412 1705 2944 3006 3030", "poses_and_their_eV_above_it_on_the_structures_mesh": [["C to 1 Co; N to 1 Co and 1 Si", 0.0], ["N to 1 Co", 0.04], ["C to 1 Co; N to 1 Co and 1 Si", 0.17], ["C to 1 Co and 1 Si; N to 2 Co and 1 Si", 0.32], ["C to 2 Co and 1 Si; N to 1 Co and 1 Si", 0.56]], "structure_Å": "C1 0.00 0.00 3.19; H2 0.56 0.95 3.18; H3 -1.07 0.26 3.27; H4 0.30 -0.62 4.04; C5 0.23 -0.69 1.90; N6 0.62 -1.82 1.55; Co(s) 0.14 -0.53 0.03; Si(s) 1.21 -2.75 0.06"}, "run_times": ["a search for a fragment's poses with the learned potential PET-MAD (102 atoms): 702 s on 16 vCPUs (AMD EPYC).", "relaxations with a learned potential, and not DFT (102 atoms): 23 s on one shared H100.", "rev-vdW-DF2 relaxation of a slab, 6 runs (96 to 102 atoms): 26 to 427 s each on 16 vCPUs (AMD EPYC, Intel Xeon).", "rev-vdW-DF2 single point on a slab, with a search for lower electronic states, 4 runs (96 to 102 atoms): 18 to 920 s each on 16 vCPUs (AMD EPYC, Intel Xeon).", "r²SCAN+rVV10 single point on a slab, with a search for lower electronic states, 2 runs (96 to 102 atoms): 154 to 173 s each on 16 vCPUs (AMD EPYC).", "optB88-vdW single point on a slab, with a search for lower electronic states, 2 runs (96 to 102 atoms): 42 to 56 s each on 16 vCPUs (AMD EPYC).", "RPBE single point on a slab, with a search for lower electronic states, 2 runs (96 to 102 atoms): 36 to 69 s each on 16 vCPUs (AMD EPYC, Intel Xeon).", "rev-vdW-DF2 force constants of an adsorbate by finite differences in the DFT code (102 atoms): 566 s on 16 vCPUs (AMD EPYC)."]}